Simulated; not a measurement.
{"formula": "NaScP2O7", "space_group": "P2_1/c", "property": "band gap under pressure", "method": {"name": "r²SCAN, from cells of slightly less and more volume with the shape and atoms relaxed, at 0 K", "program": "dft", "known_error": "In our tests of r²SCAN on nine mostly stiff crystals without moments, the gap's dE/d ln V was on average 1.0 eV from the measured one and its dE/dP 7 meV per GPa, though a soft crystal's error per GPa can be many times that."}, "notes": ["The remaining notes are on the crystal's structure and ground state.", "The gap in r²SCAN is typically 20 to 30% too narrow, by our tests."], "values": {"gap_slope_with_pressure_meV_per_GPa": 69.1, "gap_slope_with_log_volume_eV": -4.16, "least_direct_gap_slope_with_log_volume_eV": -4.01, "hydrostatic_bulk_modulus_GPa": 60.2}, "structure": {"cell": {"a": 8.863, "b": 5.292, "c": 13.38, "beta": 115.68}, "sites": [["Na", "4e", 0.0472, 0.23, 0.1912], ["Sc", "4e", 0.239, 0.2382, 0.9723], ["P", "4e", 0.1804, 0.7225, 0.1166], ["P", "4e", 0.3318, 0.7454, 0.3525], ["O", "4e", 0.0244, 0.7239, 0.6342], ["O", "4e", 0.1879, 0.0546, 0.5885], ["O", "4e", 0.2008, 0.5996, 0.5355], ["O", "4e", 0.2258, 0.5399, 0.865], ["O", "4e", 0.2459, 0.0079, 0.8456], ["O", "4e", 0.3354, 0.7178, 0.7341], ["O", "4e", 0.4885, 0.2448, 0.5633]], "relaxed_in": "r²SCAN", "starting_structure": "a measured one from the Crystallography Open Database"}, "ground_state": {"method": "r²SCAN", "program": "dft", "energy_above_hull_meV_per_atom": 0, "band_gap_eV": 5.63, "magnetic_order": "none"}, "notes_on_the_results": {"notes": ["With 2% less and more volume (steps of 0.02 in ln V), and the shape and atoms relaxed, the pressure changes by +1.24 and −1.17 GPa, which is a bulk modulus of 60.2 GPa. Each 1% of volume changes a by 0.46%, b by 0.32% and c by 0.29%, and the angles too.", "The r²SCAN gap changes by +81 meV when squeezed and by −85 meV when stretched, so dE/d ln V is −4.16 eV and dE/dP is 69.1 meV per GPa.", "The least direct gap changes by +79 meV when squeezed and by −81 meV when stretched, so its dE/d ln V is −4.01 eV and its dE/dP is 66.6 meV per GPa."]}, "run_times": {"this_property": ["r²SCAN relaxation in a fixed cell, 7 runs (44 atoms, 72 k-points): from 34 s (2 steps) to 72 s (8 steps) on 16 vCPUs (AMD EPYC), summing to 6.9 min.", "r²SCAN single point with band energies, 3 runs (44 atoms, 18 k-points, bands at 34 k-points): 16 to 17 s each on 16 vCPUs (AMD EPYC), summing to 49 s.", "Together these used 2.1 vCPU-hours."]}}